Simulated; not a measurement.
{"formula": "Sr2InIrO6", "space_group": "P2_1/c", "property": "orbital make-up of the electronic states", "method": {"name": "r²SCAN, with Löwdin's projections of the states", "program": "our DFT code", "known_error": "In our tests on 61 crystals, our DFT code and VASP agreed within 0.05 eV on a centre and 1 point on a share nine times in ten, but another choice of orbitals often changes a share by 10 to 60% of itself, and typically moves a centre by 0.1 eV, or by 0.3 for an early metal's d and 0.7 for a metal's p."}, "notes": ["Our DFT code projects the states on free atoms' orbitals, made orthogonal by Löwdin's method, and our own script averages over energy, so counts and shares are approximate.", "A shell's centre is the mean energy of the middle 80% of its filled states, over all its element's atoms, and its marks are the means around their 10% and 90% points. Its count includes its share of the bonds, so a formally empty shell has one too.", "What a shell has below the lowest energy that is counted, as in the 2s bands of N, O and F, is left out, so its count can be short.", "Energies are from the valence-band top, and states are counted down to −12 eV, or −17 for In 5s. A shell may have gaps between its marks, so its centre is a mean and needn't be a level. Weight in a distant band can pull a mark far out, and the centre too.", "The shares of the highest filled and the lowest empty state are means over any states that are degenerate with them. Those within 0.3 eV can differ, since a flatter band nearby can outweigh that state.", "The rest of the states lies in shells that aren't named, such as most elements' outer s, or in no orbital, as between the atoms. Most metals' empty p shells aren't projected on, so their neighbours' counts and shares take in part of that weight.", "The empty d shell of Sr is projected on for the shares, and not for the counts.", "The d shell of Sr is wide enough to take in part of the neighbours' states, so its weight in the filled states can be too high.", "These states are calculated without spin–orbit coupling, which would split In 5p and Ir 5d.", "The remaining notes are on the crystal's structure and ground state.", "The magnetic orders were compared without spin–orbit coupling, which is strong on Ir, and can change which is lowest.", "r²SCAN can choose the wrong magnetic order, or give one to a crystal that really has none."], "caution": "The crystal's structure or ground state is in some doubt; see the notes after the results.", "structure": {"cell": {"a": 5.687, "b": 5.718, "c": 9.832, "beta": 124.75}, "sites": [["Sr", "4e", 0.2568, 0.033, 0.751], ["In", "2a", 0, 0, 0], ["Ir", "2d", 0.5, 0, 0.5], ["O", "4e", 0.1863, 0.0202, 0.2589], ["O", "4e", 0.2673, 0.702, 0.0343], ["O", "4e", 0.3369, 0.2233, 0.0429]], "relaxed_in": "r²SCAN", "starting_structure": "a calculated one from the Alexandria database"}, "values": {"filled_shells": {"In 5s": {"electrons_per_atom": 0.5, "centre_eV": -6.96, "lower_mark_eV": -8.1, "upper_mark_eV": -3.2}, "In 5p": {"electrons_per_atom": 0.7, "centre_eV": -4.9, "lower_mark_eV": -6.9, "upper_mark_eV": -2.2}, "Ir 5d": {"electrons_per_atom": 6.3, "centre_eV": -4.53, "lower_mark_eV": -6.9, "upper_mark_eV": -0.4}, "O 2p": {"electrons_per_atom": 5.0, "centre_eV": -3.45, "lower_mark_eV": -6.4, "upper_mark_eV": -1.6}}, "shares_within_0.3_eV_of_the_valence_band_top_percent": {"Ir 5d": 51, "O 2p": 42, "Sr 4d": 3, "In 5p": 1, "In 5s": 1, "the rest": 3}, "shares_within_0.3_eV_of_the_conduction_band_bottom_percent": {"Ir 5d": 55, "O 2p": 38, "Sr 4d": 3, "In 5p": 1, "In 5s": 1, "the rest": 2}, "shares_of_the_highest_filled_state_percent": {"Ir 5d": 49, "O 2p": 46, "Sr 4d": 2, "the rest": 2}, "shares_of_the_lowest_empty_state_percent": {"Ir 5d": 58, "O 2p": 33, "In 5p": 3, "Sr 4d": 2, "the rest": 4}}, "ground_state": {"method": "r²SCAN", "program": "our DFT code", "energy_above_hull_meV_per_atom": 4, "magnetic_order": "antiferromagnetic"}, "notes_on_the_results": {"notes": ["The remaining notes are on the crystal's structure and ground state.", "The ground state's band edges weren't searched for again with spin–orbit coupling, so its gap with that may be too wide.", "Without a U, the gap in r²SCAN of a compound with moments on an open d shell can be several times too narrow.", "By the formula's charges, its Ir has four 5d electrons, and in an octahedron spin–orbit coupling usually leaves such an ion with no moment (J = 0). So the real crystal may well have no moments on Ir, and no order of them. In our tests K₂OsBr₆ and Ba₂YIrO₆ kept their moments even with the coupling, though both are really non-magnetic (Warzanowski et al., doi:10.1103/PhysRevB.108.125120, 2023; and Hammerath et al., arXiv:1707.06027, 2017)."]}, "run_times": {"this_property": ["Our DFT code, r²SCAN single point with density of states, 2 runs (40 atoms, 4×4×4 k-mesh, 7×7×7 k-mesh for the density of states, spin-polarised): 3.8 min each on 16 vCPUs (AMD EPYC).", "Of these, the runs added for the analysis of the shells (methods run: r²SCAN) used 61 vCPU-minutes.", "Of these, the runs added for the analysis of the band edges (methods run: r²SCAN) used 61 vCPU-minutes.", "A calculation may also rest on runs that weren't added for it."]}}